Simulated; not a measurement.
{"formula": "BaScZn2", "space_group": "P4/mmm", "property": "plasma frequency and Fermi velocity", "method": {"name": "r²SCAN", "program": "The DFT code and BoltzTraP2 26.3.1", "known_error": "In our tests on 28 metals, its plasma frequencies missed the measured ones by 13% in the median and were mostly too high, most of all in the magnets Fe and FeSn, at 1.7 and 2.6 times the measured."}, "notes": ["BoltzTraP2 interpolated the bands from 195 irreducible k-points. The sums over the Fermi surface are at 300 K, without spin–orbit coupling. The plasma frequency is Drude's, unscreened. All electrons are taken to have one mean free path λ, which isn't calculated. Correlations that make electrons heavier are left out."], "values": {"plasma_frequency_eV": 4.2, "rms_fermi_velocity_1e5_m_per_s": 5.25, "resistivity_times_mean_free_path_1e-16_ohm_m2": 14.8, "lowest_plasma_frequency_eV": 3.31, "highest_plasma_frequency_eV": 4.58, "resistivity_times_mean_free_path_along_best_axis_1e-16_ohm_m2": 12.2, "resistivity_times_mean_free_path_along_worst_axis_1e-16_ohm_m2": 25.7}, "structure": {"cell": {"a": 3.586, "c": 7.644}, "sites": [["Ba", "1a", 0, 0, 0], ["Sc", "1b", 0, 0, 0.5], ["Zn", "2h", 0.5, 0.5, 0.321]], "relaxed_in": "r²SCAN", "starting_structure": "a calculated one from the Alexandria database"}, "ground_state": {"method": "r²SCAN", "program": "dft", "energy_above_hull_meV_per_atom": 96, "magnetic_order": "none"}, "notes_on_the_results": {"notes": ["The plasma frequency is 4.58 eV in the ab plane and 3.31 along c, with a root mean square of 4.20. On their own k-mesh, these sums have 0.60 states per eV and atom at the Fermi level.", "The resistivity times λ is 12.2 × 10⁻¹⁶ Ω m² in the ab plane and 25.7 along c, with a harmonic mean of 14.8."]}, "run_times": {"this_property": ["r²SCAN single point with band energies, 3 runs (4 atoms, 432 k-points): from 10 s (bands at 84 k-points) to 15 s (bands at 320 k-points) on 4 vCPUs (AMD EPYC), summing to 38 s.", "BoltzTraP2, band interpolation and Boltzmann transport, 2 runs (4 atoms, 5 bands): 6 s (84 irreducible k-points) and 7 s (195 irreducible k-points) on 4 vCPUs (Intel Xeon).", "Together these used 3.4 vCPU-minutes."]}}